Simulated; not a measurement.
{"material": "amorphous SiO₂/largely crystalline HfO₂ with an oxide layer of 75% Sm and 25% Ta", "family": "dipole layers between amorphous silica and largely crystalline hafnia", "design": {"dopant": "Sm", "codopant": "Ta", "share": 25}, "added_cations_1e14_per_cm2": {"Sm": 5.44, "Ta": 1.81}, "method": "Learned potentials made this structure. NEP89 quenched the two films, and PET-MAD relaxed them, and then, with every mass set to 25 u, melted the middle of the stack at 5000 K, held it at 3200 K for 4.5 ps, cooled it to 1400 K in 9 ps and then to 100 K, and relaxed it. r²SCAN in our DFT code at 500 eV (PAW, Γ point, dipole correction) then relaxed it for up to 12 steps, towards 0.12 eV/Å. Atoms tagged 0 stayed where the potentials put them, and those tagged 2 moved as one body. The undoped stacks' and crystalline oxides' values were calculated beforehand in our DFT code, with the same PAW files. A threshold shift is the vacuum step of a blank, which is the same stack with a layer of HfO₂, less this stack's. The learned potential is poor for open 4f shells, so it melted Y in place of Sm, and only the DFT relaxation tells the two apart. There Sm is trivalent, with its 4f electrons held in the core, so their levels are left out of the gap.", "check_against_measurements": "This method missed its check: for six elements, differences between mean shifts were 0.32 V off, where 0.25 was allowed and predicting no change gives 0.44. That supports a large change's direction, and not its size. The other quantities are unchecked. No measured shift was compared for Sm.", "limits": "There is no silicon channel, gate metal or fixed charge, and the layer was put at the interface by hand. The potentials have no explicit long-range electrostatics. PET-MAD's energies favour large dipoles more than r²SCAN's do, so it probably exaggerates differences between layers. The slab's free faces can set its gap. The melt's height is fixed by an assumed volume for each oxide, which the added thickness mostly repeats.", "note": "This is one small glass. Its step scatters from glass to glass by 0.6 to 1.2 V, depending on the layer, so only the mean of many is a prediction. A state's shares are as our DFT code divides it among the atoms, and another division would give other shares.", "caution": "Some of these results are doubtful; see the notes after them.", "zero_of_the_shifts": "The blank only adds HfO₂ to HfO₂, which should shift nothing, yet its vacuum step lies 0.26 ± 0.05 V from that of the stack with no layer, for an unknown cause. So the zero of these shifts is unsure by about that much, and those from the blank were mostly more negative than the measured ones.", "threshold_shift_of_all_cells_V": {"mean": -0.351, "standard_error": 0.07, "cells": 128, "mean_from_the_stack_with_no_layer": -0.087}, "r2SCAN": {"vacuum_step_hafnia_less_silica_eV": -2.293, "slab_gap_eV": 3.725, "highest_filled_state_shares": {"O": 0.95, "Si": 0.04, "Hf": 0.0, "Sm": 0.01, "Ta": 0.0}, "lowest_empty_state_shares": {"O": 0.4, "Si": 0.0, "Hf": 0.6, "Sm": 0.0, "Ta": 0.0}, "threshold_shift_V": 0.387, "largest_force_left_eV_per_angstrom": 0.119, "dopants": {"Sm": {"effective_coordination_number": 6.3, "oxygen_bond_angstrom": 2.38, "share_of_its_oxygens_on_Si": 0.27, "share_of_its_oxygens_on_Hf": 0.67}, "Ta": {"effective_coordination_number": 5.03, "oxygen_bond_angstrom": 1.954, "share_of_its_oxygens_on_Si": 0.27, "share_of_its_oxygens_on_Hf": 0.45}}, "Si_O_Si_bridges": 44, "oxygens_on_one_Si": 8, "O_O_bonds": 0}, "structure_from_the_learned_potentials": {"cell_angstrom": [10.5, 10.5, 30.0], "elements": "O O O O O Si O Si O O O O Si O Si O Si O Si O O O O Si O Si Si Si O Si O O O Si O Si Si O Si Si O O Si O O Si O Si O O O O O O O Si Si O O O O Si O O O O O O Si O O Si O Hf O O O O Hf Hf O O Hf O O Hf O O Hf O Hf O O O O O Hf O Hf O O O O O O O Hf O O O Hf Hf Hf O O Hf O Hf Hf O O O Hf Hf Hf O O O O O O Hf Hf Hf O O Hf O O O O O O Hf Sm Sm O Ta O O O O Sm O O O O Sm O O O Ta Sm Sm O O", "tags": "0001011101010110011000000001011011100000001011011100110001011111101111011222212112112211212122221211222212212112211212122211112221121112111112121111111111111111111111", "positions_angstrom": [[1.98, 3.914, 8.234], [7.871, 2.614, 8.351], [5.545, 5.747, 6.855], [5.06, 7.892, 10.622], [4.013, 0.08, 6.275], [1.952, 0.975, 12.623], [3.057, 4.411, 10.702], [0.638, 3.751, 13.384], [9.98, 6.447, 5.474], [8.13, 9.905, 12.449], [4.756, 4.007, 8.623], [6.187, 0.925, 11.962], [0.583, 4.335, 8.963], [7.015, 9.668, 10.116], [3.675, 8.162, 11.474], [0.914, 9.46, 9.213], [7.845, 2.907, 6.736], [9.797, 3.448, 12.525], [2.109, 10.409, 9.837], [8.814, 4.104, 6.215], [8.344, 1.584, 5.901], [6.611, 7.559, 8.532], [1.002, 4.284, 5.82], [5.262, 9.753, 6.891], [1.362, 9.98, 6.699], [8.335, 0.04, 6.423], [10.143, 5.045, 6.314], [7.959, 9.918, 14.047], [5.351, 8.254, 6.268], [5.736, 4.482, 12.697], [1.522, 10.259, 13.538], [2.798, 0.661, 8.527], [7.32, 4.485, 12.994], [7.464, 0.241, 11.228], [1.532, 2.41, 13.288], [9.176, 7.733, 6.112], [5.084, 4.227, 7.054], [10.095, 8.07, 7.409], [2.203, 3.553, 6.645], [0.196, 9.522, 7.764], [6.27, 3.27, 6.486], [4.989, 9.603, 8.478], [4.84, 1.772, 12.123], [9.394, 0.018, 7.678], [8.436, 1.384, 10.585], [4.464, 3.871, 10.187], [2.123, 1.965, 6.34], [1.992, 5.449, 11.311], [8.071, 8.419, 14.673], [5.549, 4.681, 11.103], [6.756, 10.362, 6.762], [8.835, 9.25, 5.494], [2.612, 6.925, 11.287], [3.952, 8.429, 13.012], [10.26, 2.956, 9.136], [2.582, 0.539, 6.928], [6.294, 7.138, 6.985], [3.09, 9.432, 10.64], [7.734, 7.048, 6.304], [5.011, 5.642, 13.591], [8.346, 4.079, 10.56], [8.711, 4.581, 12.078], [9.212, 5.996, 12.637], [1.54, 4.979, 12.795], [1.609, 0.951, 11.009], [10.331, 5.324, 7.916], [4.499, 2.307, 10.631], [0.731, 5.212, 10.309], [8.739, 2.729, 9.709], [5.082, 3.049, 13.129], [3.7, 4.014, 6.237], [5.895, 8.676, 9.485], [7.615, 5.352, 19.456], [1.954, 7.293, 22.999], [5.451, 0.61, 24.526], [0.203, 0.924, 22.7], [5.45, 3.418, 24.464], [2.248, 4.493, 20.392], [8.954, 2.043, 22.994], [1.282, 7.328, 16.66], [7.283, 2.68, 18.828], [1.951, 0.611, 24.521], [3.708, 3.092, 20.381], [1.674, 9.243, 16.561], [5.455, 8.671, 24.472], [5.454, 7.294, 23.003], [5.459, 2.084, 20.863], [1.916, 2.095, 20.91], [3.704, 9.959, 24.098], [1.904, 7.443, 20.891], [0.205, 9.961, 24.096], [3.186, 7.188, 18.581], [3.703, 0.925, 22.706], [8.954, 5.858, 24.524], [5.449, 5.857, 24.526], [7.207, 8.702, 22.521], [8.887, 1.27, 18.899], [0.203, 6.177, 22.704], [3.773, 2.556, 16.583], [5.255, 9.375, 19.085], [1.952, 5.857, 24.519], [3.703, 6.178, 22.704], [1.95, 3.418, 24.459], [7.203, 6.178, 22.711], [1.764, 2.553, 16.593], [3.697, 3.447, 22.509], [0.201, 4.707, 24.088], [4.777, 8.12, 15.807], [0.203, 8.698, 22.518], [10.304, 5.247, 19.831], [0.355, 3.398, 20.461], [3.699, 4.707, 24.09], [5.452, 2.043, 22.997], [7.55, 3.325, 15.408], [2.683, 6.694, 15.34], [7.204, 9.96, 24.102], [3.654, 2.064, 18.576], [1.952, 2.042, 22.99], [7.134, 8.627, 20.224], [1.956, 8.669, 24.468], [8.952, 3.419, 24.463], [0.198, 3.448, 22.505], [1.734, 6.03, 19.35], [9.088, 6.383, 18.522], [0.389, 8.871, 20.33], [0.389, 7.589, 18.717], [7.201, 3.452, 22.511], [7.203, 0.928, 22.712], [8.955, 8.67, 24.476], [3.578, 0.662, 16.221], [1.239, 5.297, 17.513], [7.201, 4.708, 24.095], [6.915, 3.803, 20.415], [3.771, 8.406, 20.053], [9.026, 7.848, 20.711], [8.958, 0.612, 24.523], [0.087, 3.636, 16.807], [6.567, 6.264, 15.929], [5.487, 7.559, 20.895], [10.287, 10.334, 19.112], [9.009, 2.434, 20.778], [3.712, 8.701, 22.516], [0.211, 2.493, 18.711], [8.954, 7.297, 23.004], [1.744, 0.495, 17.892], [6.743, 8.663, 16.488], [7.482, 0.268, 17.423], [7.642, 1.527, 15.837], [5.787, 2.172, 16.78], [8.885, 0.638, 14.637], [7.565, 0.044, 19.997], [6.586, 10.478, 14.862], [3.198, 9.553, 14.707], [7.671, 7.869, 18.384], [9.241, 1.969, 16.905], [4.453, 4.629, 16.335], [3.633, 0.939, 12.797], [5.754, 0.967, 18.782], [9.899, 7.089, 16.28], [5.124, 4.368, 19.728], [2.27, 9.764, 19.747], [4.557, 6.279, 15.315], [6.673, 4.332, 17.179], [8.623, 6.172, 14.726], [0.111, 4.194, 14.874], [8.901, 4.881, 17.181]]}, "structure_after_r2SCAN": {"cell_angstrom": [10.5, 10.5, 30.0], "elements": "O O O O O Si O Si O O O O Si O Si O Si O Si O O O O Si O Si Si Si O Si O O O Si O Si Si O Si Si O O Si O O Si O Si O O O O O O O Si Si O O O O Si O O O O O O Si O O Si O Hf O O O O Hf Hf O O Hf O O Hf O O Hf O Hf O O O O O Hf O Hf O O O O O O O Hf O O O Hf Hf Hf O O Hf O Hf Hf O O O Hf Hf Hf O O O O O O Hf Hf Hf O O Hf O O O O O O Hf Sm Sm O Ta O O O O Sm O O O O Sm O O O Ta Sm Sm O O", "tags": "0001011101010110011000000001011011100000001011011100110001011111101111011222212112112211212122221211222212212112211212122211112221121112111112121111111111111111111111", "positions_angstrom": [[1.98, 3.914, 8.234], [7.871, 2.614, 8.351], [5.545, 5.747, 6.855], [5.152, 7.906, 10.593], [4.013, 0.08, 6.275], [2.076, 0.959, 12.585], [3.126, 4.296, 10.719], [0.814, 3.748, 13.283], [9.98, 6.447, 5.474], [8.348, 9.855, 12.321], [4.756, 4.007, 8.623], [6.308, 0.82, 12.015], [0.583, 4.335, 8.963], [7.082, 9.698, 10.045], [3.751, 8.118, 11.391], [0.914, 9.46, 9.213], [7.845, 2.907, 6.736], [9.955, 3.46, 12.447], [2.134, 10.381, 9.821], [8.814, 4.104, 6.215], [8.344, 1.584, 5.901], [6.611, 7.559, 8.532], [1.002, 4.284, 5.82], [5.262, 9.753, 6.891], [1.362, 9.98, 6.699], [8.335, 0.04, 6.423], [10.143, 5.045, 6.314], [8.354, 9.9, 13.929], [5.351, 8.254, 6.268], [5.918, 4.45, 12.652], [1.677, 10.251, 13.514], [2.798, 0.661, 8.527], [7.499, 4.428, 12.933], [7.57, 0.209, 11.191], [1.7, 2.415, 13.212], [9.176, 7.733, 6.112], [5.084, 4.227, 7.054], [10.095, 8.07, 7.409], [2.203, 3.553, 6.645], [0.196, 9.522, 7.764], [6.27, 3.27, 6.486], [4.989, 9.603, 8.478], [5.004, 1.735, 12.108], [9.394, 0.018, 7.678], [8.478, 1.407, 10.582], [4.552, 3.831, 10.186], [2.123, 1.965, 6.34], [2.098, 5.418, 11.237], [8.53, 8.417, 14.564], [5.64, 4.662, 11.078], [6.756, 10.362, 6.762], [8.835, 9.25, 5.494], [2.73, 6.873, 11.13], [4.072, 8.301, 12.927], [10.26, 2.956, 9.136], [2.582, 0.539, 6.928], [6.294, 7.138, 6.985], [3.117, 9.4, 10.619], [7.734, 7.048, 6.304], [5.258, 5.624, 13.555], [8.399, 4.094, 10.502], [8.856, 4.58, 11.981], [9.363, 6.001, 12.481], [1.68, 5.011, 12.744], [1.69, 0.943, 10.991], [10.331, 5.324, 7.916], [4.692, 2.268, 10.615], [0.792, 5.195, 10.302], [8.754, 2.726, 9.681], [5.27, 3.013, 13.117], [3.7, 4.014, 6.237], [5.946, 8.705, 9.456], [8.293, 5.261, 19.503], [2.652, 7.199, 22.878], [6.15, 0.516, 24.406], [0.902, 0.83, 22.58], [6.149, 3.323, 24.344], [2.922, 4.442, 20.231], [9.653, 1.949, 22.873], [1.601, 7.338, 16.517], [7.959, 2.584, 18.68], [2.65, 0.516, 24.401], [4.391, 3.088, 20.247], [2.082, 9.225, 16.466], [6.153, 8.576, 24.352], [6.153, 7.2, 22.883], [6.117, 2.02, 20.755], [2.608, 2.028, 20.774], [4.403, 9.865, 23.978], [2.583, 7.323, 20.762], [0.904, 9.867, 23.976], [3.98, 6.997, 18.518], [4.401, 0.831, 22.586], [9.652, 5.764, 24.403], [6.147, 5.763, 24.406], [7.906, 8.608, 22.401], [9.486, 1.166, 18.738], [0.902, 6.083, 22.584], [4.31, 2.553, 16.421], [5.922, 9.214, 18.911], [2.65, 5.763, 24.399], [4.401, 6.083, 22.583], [2.648, 3.324, 24.339], [7.901, 6.084, 22.591], [2.319, 2.605, 16.379], [4.395, 3.353, 22.389], [0.899, 4.612, 23.968], [5.172, 8.108, 15.705], [0.901, 8.604, 22.398], [10.993, 5.166, 19.763], [1.028, 3.32, 20.332], [4.398, 4.613, 23.97], [6.15, 1.949, 22.877], [8.133, 3.358, 15.343], [3.036, 6.663, 15.269], [7.903, 9.866, 23.982], [4.2, 2.144, 18.432], [2.65, 1.948, 22.87], [7.812, 8.546, 20.127], [2.655, 8.574, 24.347], [9.65, 3.325, 24.342], [0.897, 3.354, 22.385], [2.404, 5.966, 19.161], [9.717, 6.291, 18.496], [1.085, 8.789, 20.236], [1.049, 7.537, 18.605], [7.9, 3.357, 22.391], [7.902, 0.834, 22.592], [9.653, 8.576, 24.355], [4.129, 0.615, 16.243], [1.698, 5.316, 17.368], [7.9, 4.614, 23.975], [7.657, 3.632, 20.318], [4.466, 8.272, 19.938], [9.712, 7.751, 20.61], [9.656, 0.517, 24.403], [0.59, 3.599, 16.69], [6.948, 6.244, 15.864], [6.176, 7.471, 20.796], [10.905, 10.267, 19.102], [9.652, 2.379, 20.661], [4.41, 8.607, 22.396], [0.817, 2.43, 18.574], [9.653, 7.202, 22.883], [2.325, 0.519, 17.842], [7.212, 8.602, 16.451], [8.096, 0.254, 17.291], [8.197, 1.544, 15.702], [6.33, 2.175, 16.625], [9.315, 0.659, 14.394], [8.181, -0.037, 19.854], [7.049, 10.498, 14.812], [3.522, 9.579, 14.607], [8.285, 7.737, 18.337], [9.866, 1.871, 16.737], [4.848, 4.635, 16.32], [3.769, 0.927, 12.766], [6.286, 0.892, 18.615], [10.221, 7.082, 16.281], [5.866, 4.221, 19.474], [2.955, 9.64, 19.65], [4.897, 6.278, 15.281], [7.103, 4.366, 17.238], [8.969, 6.018, 14.664], [0.373, 4.206, 14.79], [9.433, 4.797, 17.183]]}, "notes_on_the_results": {"known_limit": "Where our DFT code holds a lanthanide's 4f shell in the core, it uses pslibrary's PAW files with an added f projector. That projector was set by agreement with VASP, so a repeat in VASP isn't wholly independent. "}, "run_times": ["melt and quench of 2 cells with the learned potential PET-MAD, 64 runs (166 atoms): 3,091 to 5,809 s each on 4 vCPUs (AMD EPYC, Intel Xeon).", "r²SCAN relaxation in our DFT code, 128 runs (166 atoms): 147 to 1,119 s each on 16 vCPUs (AMD EPYC, Intel Xeon).", "HSE06 single point in our DFT code, 4 runs (166 atoms): 480 to 665 s each on 16 vCPUs (AMD EPYC)."]}